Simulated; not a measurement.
{"formula": "MgPt6Zn8", "space_group": "R-3", "property": "orbital make-up of the electronic states", "method": {"name": "r²SCAN, with Löwdin's projections of the states", "program": "our DFT code", "known_error": "In our tests on 61 crystals, our DFT code and VASP agreed within 0.05 eV on a centre and 1 point on a share nine times in ten, but another choice of orbitals often changes a share by 10 to 60% of itself, and typically moves a centre by 0.1 eV, or by 0.3 for an early metal's d and 0.7 for a metal's p."}, "notes": ["Our DFT code projects the states on free atoms' orbitals, made orthogonal by Löwdin's method, and our own script averages over energy, so counts and shares are approximate.", "A shell's centre is the mean energy of the middle 80% of its filled states, over all its element's atoms, and its marks are the means around their 10% and 90% points. Its count includes its share of the bonds, so a formally empty shell has one too.", "In our tests against measurement (in arXiv:1505.05245 and arXiv:2007.11150), r²SCAN put the d states of Zn and Cd 1.6 to 3.2 eV too high.", "Energies are from the Fermi level, and states are counted down to −12 eV, or −17 for Zn 3d. A shell may have gaps between its marks, so its centre is a mean and needn't be a level. Weight in a distant band can pull a mark far out, and the centre too.", "Densities of states are of both spins, and are converged to about 5%, except beside narrow peaks and in dips. Those at the Fermi level are averaged over about 0.1 eV, so beside a steep edge they take in its tail.", "These states are calculated without spin–orbit coupling, which would split Pt 5d."], "caution": "Some of these results are doubtful; see the notes after them.", "values": {"filled_shells": {"Pt 5d": {"electrons_per_atom": 9.4, "centre_eV": -3.31, "lower_mark_eV": -5.8, "upper_mark_eV": -1.8}, "Zn 3d": {"electrons_per_atom": 10.0, "centre_eV": -7.2, "lower_mark_eV": -7.6, "upper_mark_eV": -6.3}}, "states_at_the_fermi_level_per_eV_per_atom": 0.35, "mean_states_per_eV_per_atom_in_ranges_from_the_fermi_level": {"−1.5 to 0 eV": 0.3, "−0.3 to 0 eV": 0.35, "0 to 0.3 eV": 0.33, "0 to 1.5 eV": 0.32}, "shares_at_the_fermi_level_percent": {"Pt 5d": 26, "Zn 3d": 2, "the rest": 72}, "states_at_the_fermi_level_per_eV_per_atom_of_its_element": {"Pt 5d": 0.23, "Zn 3d": 0.011}}, "structure": {"cell": {"a": 7.395, "c": 15.427}, "sites": [["Mg", "3a", 0, 0, 0], ["Pt", "18f", 0.0003, 0.3392, 0.9477], ["Zn", "6c", 0, 0, 0.3339], ["Zn", "18f", 0.001, 0.3273, 0.1188]], "relaxed_in": "r²SCAN", "starting_structure": "a calculated one from the Alexandria database"}, "ground_state": {"method": "r²SCAN", "program": "our DFT code", "energy_above_hull_meV_per_atom": 99, "magnetic_order": "none"}, "notes_on_the_results": {"notes": ["Within 1.5 eV of the Fermi level the density of states, per eV and atom and averaged over about 0.1 eV, is highest (0.41) at +0.65 eV. Within 1.5 eV of the Fermi level it is lowest (0.24) at −0.75 eV.", "The rest of the states lies in shells that aren't named, such as most elements' outer s, or in no orbital, as between the atoms. At the Fermi level it is so large that the named shells are a poor description. Most metals' empty p shells aren't projected on, so their neighbours' counts and shares take in part of that weight."]}, "run_times": {"this_property": ["Our DFT code, r²SCAN single point with density of states (15 atoms, 6×6×6 k-mesh, 11×11×11 k-mesh for the density of states): 42 s on 16 vCPUs (Intel Xeon)."]}}